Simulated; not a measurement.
{"formula": "ScTiCo2Sb2", "space_group": "Pmn2_1", "property": "Mössbauer parameters", "of": {"nucleus": "121Sb"}, "method": {"name": "r²SCAN", "program": "dft", "known_error": "In our tests its isomer shifts missed 16 measured ones by 0.5 mm/s on average, and its quadrupole couplings missed 83 measured ones of various elements, three of them Sb's, by 10% in the median."}, "notes": ["The parameters are for atoms at rest. Velocities are for the γ ray of 37.13 keV. The coupling is eQVzz, for the ground level's tabulated quadrupole moment Q of −543 mb (Stone, IAEA, INDC(NDS)-0833, 2021). A site's number counts its element's sites in the structure's order.", "The hyperfine field rests on the calculated magnetic order, leaves out its orbital and dipolar parts, and isn't given as a value. At Sb in Pd₂MnSb it was 15% too large (Phys. Rev. C 13, OSTI 7362589).", "The isomer shift is against InSb, from the density at the nucleus by a straight line that is fitted to the measured shifts of 16 sites. In our tests that line put InSb itself at +0.47 mm/s, and not at zero. How well it ranks similar crystals hasn't been tested.", "Spin–orbit coupling is left out, which can move the gradients at and beside Sb. In our tests it moved some heavy elements' by next to nothing, and Bi's in Bi₂Se₃ by over half.", "The gradients are those of the magnetic state, whose order, uneven filling of the orbitals or slight distortion can give a site a gradient or an asymmetry that the structure's symmetry forbids.", "The remaining notes are on the crystal's structure and ground state.", "r²SCAN puts the magnetic metals Cr, Fe and Co too low in energy beside many of their compounds, so one that has been made can seem unstable, most of all where that element is among its competing phases."], "caution": "The crystal's structure or ground state is in some doubt; see the notes after the results.", "values": {"sites": {"Sb1": {"isomer_shift_mm_per_s": 2.65, "quadrupole_coupling_mm_per_s": 1.32, "Vzz_1e21_V_per_m2": -3.01, "asymmetry": 0.65, "Vzz_axis": "at 28° to its shortest bond (to Co)", "contact_hyperfine_field_T": null}, "Sb2": {"isomer_shift_mm_per_s": 2.8, "quadrupole_coupling_mm_per_s": -1.32, "Vzz_1e21_V_per_m2": 3.02, "asymmetry": 0.09, "Vzz_axis": "at 82° to its shortest bond (to Co)", "contact_hyperfine_field_T": null}}, "mean_isomer_shift_mm_per_s": 2.73}, "structure": {"cell": {"a": 4.22, "b": 8.429, "c": 5.965}, "sites": [["Sc", "2a", 0, 0.1269, 0], ["Ti", "2a", 0, 0.6234, 0.0103], ["Co", "2a", 0, 0.3831, 0.2626], ["Co", "2a", 0, 0.8633, 0.242], ["Sb", "2a", 0, 0.1284, 0.4978], ["Sb", "2a", 0, 0.6218, 0.5138]], "relaxed_in": "r²SCAN", "starting_structure": "a calculated one from the Open Quantum Materials Database"}, "ground_state": {"method": "r²SCAN", "program": "dft", "energy_above_hull_meV_per_atom": 83, "magnetic_order": "ferromagnetic", "kind_of_order_is_decided_in_this_method": false}, "notes_on_the_results": {"notes": ["At Sb1 the calculation gives a contact hyperfine field of +1.2 T, counted as positive along the crystal's net spin moment.", "At Sb2 the calculation gives a contact hyperfine field of +2.0 T, counted as positive along the crystal's net spin moment.", "By Löwdin's projections, Sb1's valence shell holds 1.54 s and 3.89 p electrons, of which the p orbital along the axis of Vzz holds 1.31 electrons, and the two across it 1.29 each on average; Sb2's valence shell holds 1.54 s and 3.86 p electrons, of which the p orbital along the axis of Vzz holds 1.28 electrons, and the two across it 1.29 each on average. These counts move charge from anions to cations, so they compare only between sites with like neighbours, and to about 0.03 electron. In our tests an imbalance of under 0.2 electron followed the gradient poorly. In a few test crystals an s electron was worth about −19 mm/s of shift, and a p electron +1.", "The remaining notes are on the crystal's structure and ground state.", "The magnetic order is undecided, since the lowest states are too close to rank with confidence. DFT often gives a metal weak moments that the real one lacks, so this one's may not be real."]}, "run_times": {"this_property": ["r²SCAN single point with electric field gradients, 2 runs (12 atoms, spin-polarised): 1.8 min (420 k-points) and 3.2 min (880 k-points) on 16 vCPUs (AMD EPYC).", "r²SCAN single point (12 atoms, 432 k-points, spin-polarised): 2.2 min on 16 vCPUs (AMD EPYC).", "Together these used 1.9 vCPU-hours."]}}